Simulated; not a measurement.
{"formula": "TiPd5", "space_group": "Cmmm", "property": "orbital make-up of the electronic states", "method": {"name": "r²SCAN, with Löwdin's projections of the states", "program": "our DFT code", "known_error": "In our tests on 61 crystals, our DFT code and VASP agreed within 0.05 eV on a centre and 1 point on a share nine times in ten, but another choice of orbitals often changes a share by 10 to 60% of itself, and typically moves a centre by 0.1 eV, or by 0.3 for an early metal's d and 0.7 for a metal's p."}, "notes": ["Our DFT code projects the states on free atoms' orbitals, made orthogonal by Löwdin's method, and our own script averages over energy, so counts and shares are approximate.", "A shell's centre is the mean energy of the middle 80% of its filled states, over all its element's atoms, and its marks are the means around their 10% and 90% points. Its count includes its share of the bonds, so a formally empty shell has one too.", "Energies are from the Fermi level, and states are counted down to −12 eV, or −17 for Ti 3d. A shell may have gaps between its marks, so its centre is a mean and needn't be a level. Weight in a distant band can pull a mark far out, and the centre too.", "Densities of states are of both spins, and are converged to about 5%, except beside narrow peaks and in dips. Those at the Fermi level are averaged over about 0.1 eV, so beside a steep edge they take in its tail.", "The rest of the states lies in shells that aren't named, such as most elements' outer s, or in no orbital, as between the atoms. Most metals' empty p shells aren't projected on, so their neighbours' counts and shares take in part of that weight."], "values": {"filled_shells": {"Ti 3d": {"electrons_per_atom": 2.6, "centre_eV": -2.72, "lower_mark_eV": -4.9, "upper_mark_eV": -0.7}, "Pd 4d": {"electrons_per_atom": 9.3, "centre_eV": -2.96, "lower_mark_eV": -4.9, "upper_mark_eV": -0.9}}, "states_at_the_fermi_level_per_eV_per_atom": 0.47, "mean_states_per_eV_per_atom_in_ranges_from_the_fermi_level": {"−1.5 to 0 eV": 1.15, "−0.3 to 0 eV": 0.66, "0 to 0.3 eV": 0.41, "0 to 1.5 eV": 0.85}, "shares_at_the_fermi_level_percent": {"Pd 4d": 64, "Ti 3d": 18, "the rest": 19}, "states_at_the_fermi_level_per_eV_per_atom_of_its_element": {"Ti 3d": 0.5, "Pd 4d": 0.36}}, "structure": {"cell": {"a": 3.915, "b": 11.542, "c": 3.942}, "sites": [["Ti", "2a", 0, 0, 0], ["Pd", "2c", 0.5, 0, 0.5], ["Pd", "4i", 0, 0.3392, 0], ["Pd", "4j", 0, 0.1639, 0.5]], "relaxed_in": "r²SCAN", "starting_structure": "a calculated one, made by putting other elements into a structure from the Materials Project or the Crystallography Open Database and relaxing it with the learned potential PET-OMat"}, "ground_state": {"method": "r²SCAN", "program": "our DFT code", "energy_above_hull_meV_per_atom": 0, "magnetic_order": "none"}, "notes_on_the_results": {"notes": ["Within 1.5 eV of the Fermi level the density of states, per eV and atom and averaged over about 0.1 eV, is highest (1.82) at the lower end of that range. Within 1.5 eV of the Fermi level it is lowest (0.41) at +0.10 eV."]}, "run_times": {"this_property": ["Our DFT code, r²SCAN single point with density of states (6 atoms, 900 k-points, 5,508-point k-mesh for the density of states): 24 s on 16 vCPUs (AMD EPYC)."]}}